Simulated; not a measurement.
{"series": "The ions of RuMeₙ, in the gas", "what_changes": "the number of Me ligands, n", "about": "These values are gathered from the members' own records, and the series may have further members that aren't given here. A pair of members is compared in the methods that have both. The methods disagree on it if two put it in opposite orders, each by more than any stated margin, and it's otherwise too close to tell if one is within that margin. Signs are counted likewise. A percentage is null where the mean size is within the margin. Agreement between methods doesn't show that they're right.", "quantities": [{"quantity": "the vertical ionisation energy, in eV", "methods_and_checks": ["Single points in PySCF, in a triple-zeta basis with diffuse functions (quadruple zeta for CCSD(T)), on ωB97X-D3(BJ) structures, with a shared spin–orbit shift and, unless the value is vertical, zero-point energy. A member may never have been made. The check that follows covers only the members that are marked as within it. On 24 measured vertical ionisation energies of transition metals' compounds (d⁰ and d¹⁰ halides and oxides, metallocenes and two carbonyls), ωB97M-V is off by a mean of 0.22 eV (2.3%), which passes the limit of 5% that was set beforehand, as do its trends."], "members": [{"member": "RuMe", "ωB97M-V": 7.53, "PBE0-D3(BJ)": 7.5, "r²SCAN-D4": 7.51, "B2GP-PLYP-D3(BJ)": 7.48, "CCSD(T)": 7.46}, {"member": "RuMe2", "note": "In r²SCAN-D4, RuMe2⁺ at the neutral's structure slid away from the electronic state that it started in.", "ωB97M-V": 7.49, "PBE0-D3(BJ)": 7.39, "r²SCAN-D4": 7.32, "B2GP-PLYP-D3(BJ)": 7.45, "CCSD(T)": 7.43}, {"member": "RuMe3", "ωB97M-V": 7.55, "PBE0-D3(BJ)": 7.37, "r²SCAN-D4": 7.29, "B2GP-PLYP-D3(BJ)": 7.48, "CCSD(T)": 7.49}, {"member": "RuMe4", "ωB97M-V": 7.57, "PBE0-D3(BJ)": 7.37, "r²SCAN-D4": 7.25, "B2GP-PLYP-D3(BJ)": 7.46, "CCSD(T)": 7.55}], "agreement": {"margin": 0.05, "all methods": {"on_each_member's_sign": {"agree": 4, "disagree": 0}, "on_each_pair's_order": {"agree": 0, "disagree": 2, "too_close_to_tell": 4}}, "PBE0-D3(BJ) against ωB97M-V": {"on_each_member's_sign": {"agree": 4, "disagree": 0}, "on_each_pair's_order": {"agree": 0, "disagree": 0, "too_close_to_tell": 6}, "mean_difference": -0.128, "mean_absolute_difference_as_percent_of_the_mean_size": 1.7, "mean_absolute_difference_in_changes_between_members_as_percent_of_their_mean_size": null}, "r²SCAN-D4 against ωB97M-V": {"on_each_member's_sign": {"agree": 4, "disagree": 0}, "on_each_pair's_order": {"agree": 0, "disagree": 1, "too_close_to_tell": 5}, "mean_difference": -0.193, "mean_absolute_difference_as_percent_of_the_mean_size": 2.6, "mean_absolute_difference_in_changes_between_members_as_percent_of_their_mean_size": null}, "B2GP-PLYP-D3(BJ) against ωB97M-V": {"on_each_member's_sign": {"agree": 4, "disagree": 0}, "on_each_pair's_order": {"agree": 0, "disagree": 0, "too_close_to_tell": 6}, "mean_difference": -0.0675, "mean_absolute_difference_as_percent_of_the_mean_size": 0.9, "mean_absolute_difference_in_changes_between_members_as_percent_of_their_mean_size": null}, "CCSD(T) against ωB97M-V": {"on_each_member's_sign": {"agree": 4, "disagree": 0}, "on_each_pair's_order": {"agree": 2, "disagree": 0, "too_close_to_tell": 4}, "mean_difference": -0.0525, "mean_absolute_difference_as_percent_of_the_mean_size": 0.7, "mean_absolute_difference_in_changes_between_members_as_percent_of_their_mean_size": null}}}, {"quantity": "the adiabatic ionisation energy, in eV", "methods_and_checks": ["Single points in PySCF, in a triple-zeta basis with diffuse functions (quadruple zeta for CCSD(T)), on ωB97X-D3(BJ) structures, with a shared spin–orbit shift and, unless the value is vertical, zero-point energy. A member may never have been made. Each ion has the lowest form that any start reached. Other isomers weren't searched for, and may lie lower. The check that follows covers only the members that are marked as within it. On 23 measured adiabatic ionisation energies of transition metals' compounds (small oxides, carbonyls, Cp compounds and three monofluorides), ωB97M-V is off by a mean of 0.22 eV (2.9%), which passes the limit of 5% that was set beforehand, as do its trends."], "members": [{"member": "RuMe", "note": "The triplet of RuMe⁺ lies too close to its quintet to be sure of its spin.", "ωB97M-V": 7.51, "PBE0-D3(BJ)": 7.46, "r²SCAN-D4": 7.46, "B2GP-PLYP-D3(BJ)": 7.44, "CCSD(T)": 7.42}, {"member": "RuMe2", "ωB97M-V": 7.39, "PBE0-D3(BJ)": 7.26, "r²SCAN-D4": 7.19, "B2GP-PLYP-D3(BJ)": 7.31, "CCSD(T)": 7.31}, {"member": "RuMe3", "ωB97M-V": 7.41, "PBE0-D3(BJ)": 7.27, "r²SCAN-D4": 7.19, "B2GP-PLYP-D3(BJ)": 7.32, "CCSD(T)": 7.37}, {"member": "RuMe4", "ωB97M-V": 7.48, "PBE0-D3(BJ)": 7.28, "r²SCAN-D4": 7.17, "B2GP-PLYP-D3(BJ)": 7.37, "CCSD(T)": 7.46}], "agreement": {"margin": 0.05, "all methods": {"on_each_member's_sign": {"agree": 4, "disagree": 0}, "on_each_pair's_order": {"agree": 1, "disagree": 0, "too_close_to_tell": 5}}, "PBE0-D3(BJ) against ωB97M-V": {"on_each_member's_sign": {"agree": 4, "disagree": 0}, "on_each_pair's_order": {"agree": 2, "disagree": 0, "too_close_to_tell": 4}, "mean_difference": -0.13, "mean_absolute_difference_as_percent_of_the_mean_size": 1.7, "mean_absolute_difference_in_changes_between_members_as_percent_of_their_mean_size": 107.0}, "r²SCAN-D4 against ωB97M-V": {"on_each_member's_sign": {"agree": 4, "disagree": 0}, "on_each_pair's_order": {"agree": 2, "disagree": 0, "too_close_to_tell": 4}, "mean_difference": -0.195, "mean_absolute_difference_as_percent_of_the_mean_size": 2.6, "mean_absolute_difference_in_changes_between_members_as_percent_of_their_mean_size": 186.0}, "B2GP-PLYP-D3(BJ) against ωB97M-V": {"on_each_member's_sign": {"agree": 4, "disagree": 0}, "on_each_pair's_order": {"agree": 3, "disagree": 0, "too_close_to_tell": 3}, "mean_difference": -0.0875, "mean_absolute_difference_as_percent_of_the_mean_size": 1.2, "mean_absolute_difference_in_changes_between_members_as_percent_of_their_mean_size": 30.2}, "CCSD(T) against ωB97M-V": {"on_each_member's_sign": {"agree": 4, "disagree": 0}, "on_each_pair's_order": {"agree": 3, "disagree": 0, "too_close_to_tell": 3}, "mean_difference": -0.0575, "mean_absolute_difference_as_percent_of_the_mean_size": 0.8, "mean_absolute_difference_in_changes_between_members_as_percent_of_their_mean_size": 58.1}}}, {"quantity": "the adiabatic electron affinity, in eV", "methods_and_checks": ["Single points in PySCF, in a triple-zeta basis with diffuse functions (quadruple zeta for CCSD(T)), on ωB97X-D3(BJ) structures, with a shared spin–orbit shift and, unless the value is vertical, zero-point energy. A member may never have been made. Each ion has the lowest form that any start reached. Other isomers weren't searched for, and may lie lower. The check that follows covers only the members that are marked as within it. On 36 measured adiabatic electron affinities of transition metals' compounds (mostly oxides and carbonyls, with only two halides), ωB97M-V is off by a mean of 0.20 eV (9.8%), which passes the limit of 12% that was set beforehand, as do its trends."], "members": [{"member": "RuMe", "note": "In ωB97M-V, RuMe⁻ is a mixture of spins (⟨S²⟩ is 2.24, against 2.00 for a pure triplet), and no energy is corrected for that.", "ωB97M-V": 0.7, "PBE0-D3(BJ)": 0.64, "r²SCAN-D4": 0.78, "B2GP-PLYP-D3(BJ)": 0.59, "CCSD(T)": 0.83}, {"member": "RuMe2", "note": "The methods disagree on the spin of RuMe2⁻: the doublet is lower in r²SCAN-D4, by up to 0.07 eV. The relaxed RuMe2⁻ is taken as the quartet in every method.", "ωB97M-V": 1.04, "PBE0-D3(BJ)": 0.81, "r²SCAN-D4": 0.74, "B2GP-PLYP-D3(BJ)": 0.97, "CCSD(T)": 1.14}, {"member": "RuMe3", "ωB97M-V": 0.88, "PBE0-D3(BJ)": 0.76, "r²SCAN-D4": 0.81, "B2GP-PLYP-D3(BJ)": 0.9, "CCSD(T)": 1.02}, {"member": "RuMe4", "ωB97M-V": 0.43, "PBE0-D3(BJ)": 0.24, "r²SCAN-D4": 0.14, "B2GP-PLYP-D3(BJ)": 0.15, "CCSD(T)": 0.37}], "agreement": {"margin": 0.05, "all methods": {"on_each_member's_sign": {"agree": 4, "disagree": 0}, "on_each_pair's_order": {"agree": 3, "disagree": 1, "too_close_to_tell": 2}}, "PBE0-D3(BJ) against ωB97M-V": {"on_each_member's_sign": {"agree": 4, "disagree": 0}, "on_each_pair's_order": {"agree": 5, "disagree": 0, "too_close_to_tell": 1}, "mean_difference": -0.15, "mean_absolute_difference_as_percent_of_the_mean_size": 19.7, "mean_absolute_difference_in_changes_between_members_as_percent_of_their_mean_size": 28.9}, "r²SCAN-D4 against ωB97M-V": {"on_each_member's_sign": {"agree": 4, "disagree": 0}, "on_each_pair's_order": {"agree": 3, "disagree": 1, "too_close_to_tell": 2}, "mean_difference": -0.145, "mean_absolute_difference_as_percent_of_the_mean_size": 24.3, "mean_absolute_difference_in_changes_between_members_as_percent_of_their_mean_size": 67.7}, "B2GP-PLYP-D3(BJ) against ωB97M-V": {"on_each_member's_sign": {"agree": 4, "disagree": 0}, "on_each_pair's_order": {"agree": 6, "disagree": 0}, "mean_difference": -0.11, "mean_absolute_difference_as_percent_of_the_mean_size": 15.7, "mean_absolute_difference_in_changes_between_members_as_percent_of_their_mean_size": 46.8}, "CCSD(T) against ωB97M-V": {"on_each_member's_sign": {"agree": 4, "disagree": 0}, "on_each_pair's_order": {"agree": 6, "disagree": 0}, "mean_difference": 0.0775, "mean_absolute_difference_as_percent_of_the_mean_size": 14.1, "mean_absolute_difference_in_changes_between_members_as_percent_of_their_mean_size": 31.3}}}, {"quantity": "the peak of the total cross section for ionisation by electrons, in Å²", "methods_and_checks": ["The binary-encounter-Bethe (BEB) model, on PySCF's Hartree–Fock orbitals with its threshold moved to DFT's ionisation energy, or on G₀W₀'s levels from ωB97X-D3(BJ). Both have core potentials beyond Ne. On 1 measured peak cross section of a transition metal's compound, BEB on Hartree–Fock's levels is off by 0.30 Å² (2.0%), but that is too few to judge."], "members": [{"member": "RuMe", "BEB on Hartree–Fock's levels": 10.1, "BEB on G₀W₀'s levels": 11.7}, {"member": "RuMe2", "BEB on Hartree–Fock's levels": 12.9, "BEB on G₀W₀'s levels": 14.9}, {"member": "RuMe3", "BEB on Hartree–Fock's levels": 15.5, "BEB on G₀W₀'s levels": 18.0}, {"member": "RuMe4", "BEB on Hartree–Fock's levels": 18.9, "BEB on G₀W₀'s levels": 21.1}], "agreement": {"BEB on G₀W₀'s levels against BEB on Hartree–Fock's levels": {"on_each_member's_sign": {"agree": 4, "disagree": 0}, "on_each_pair's_order": {"agree": 6, "disagree": 0}, "mean_difference": 2.08, "mean_absolute_difference_as_percent_of_the_mean_size": 14.5, "mean_absolute_difference_in_changes_between_members_as_percent_of_their_mean_size": 10.0}}}, {"quantity": "the mean static electronic polarisability, in Å³", "methods_and_checks": ["ωB97M-V without its VV10 term, in PySCF, with all electrons in x2c-TZVPPall and diffuse functions. The polarisability is the electronic part alone, from the dipole in small static fields. The check that follows covers only the members that are marked as within it. On 16 measured polarisabilities (of hydrides, halides, three metallocenes and OsO4), ωB97M-V is off by a mean of 0.31 Å³ (3.6%), which passes the limit of 6% that was set beforehand, as do its trends."], "members": [{"member": "RuMe", "ωB97M-V": 9.22}, {"member": "RuMe2", "ωB97M-V": 10.8}, {"member": "RuMe3", "ωB97M-V": 12.8}, {"member": "RuMe4", "ωB97M-V": 14.9}]}]}